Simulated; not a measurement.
{"formula": "WNi4Ir", "space_group": "F-43m", "property": "relaxed structure and formation energy", "method": {"name": "r²SCAN", "program": "dft", "known_error": "On magnetic metals in our tests, it missed measured formation enthalpies by 0.08 eV per atom and volumes by 2% on average. Its competing phases and elements may have used any of our builds. Put on one zero, their energies agreed within 0.13 meV per atom in nine of ten, but about one magnetic run in fifty ended in another state."}, "notes": ["A learned potential took the relaxation's first steps, and DFT finished it. No distortion of lower symmetry was looked for, except any that an order of spins or orbitals brings, so the crystal may be unstable against one.", "The values with spin–orbit coupling rest on a further run, with no atom moved and the spins started along c. All the others leave it out.", "The hull is built from a list of measured and predicted phases of these elements, in the same method. Most of those were relaxed by a learned potential and then loosely by DFT, which in a few left the potential's cell as it was.", "In our tests the cohesive energies of 22 transition metals missed by 0.4 eV per atom on average, and a compound carries its elements' errors in proportion.", "The states at the Fermi level are averaged over about 0.1 eV.", "The formation energy is relative to bcc W, ferromagnetic fcc Ni and fcc Ir.", "Our list of phases has no other structure of this formula, so none was compared."], "caution": "Some of these results are doubtful; see the notes after them.", "structure": {"cell": {"a": 6.542}, "sites": [["W", "4a", 0, 0, 0], ["Ni", "16e", 0.6247, 0.6247, 0.6247], ["Ir", "4c", 0.25, 0.25, 0.25]], "relaxed_in": "r²SCAN", "before_relaxation": {"source": "a calculated one from the Alexandria database", "space_group": "F-43m", "cell": {"a": 6.604}, "sites": [["W", "4a", 0, 0, 0], ["Ni", "16e", 0.625, 0.625, 0.625], ["Ir", "4c", 0.25, 0.25, 0.25]]}}, "values": {"formation_energy_eV_per_atom": -0.08, "energy_above_hull_meV_per_atom": 62, "cohesive_energy_eV_per_atom": 5.7, "band_gap_eV": 0.0, "states_at_fermi_level_per_eV_per_atom": 0.85, "unenhanced_sommerfeld_coefficient_mJ_per_K2_per_mol_of_atoms": 1.99, "density_g_per_cm3": 14.49, "volume_Å3_per_atom": 11.67, "magnetic_order": "ferromagnetic", "kind_of_order_is_decided_in_this_method": true, "net_moment_μB_per_formula_unit": 1.74, "formation_energy_with_spin_orbit_eV_per_atom": -0.079, "band_gap_with_spin_orbit_eV": 0.0, "states_at_fermi_level_with_spin_orbit_per_eV_per_atom": 0.81, "dimensions_of_bonding": 3, "is_polar": false, "nearest_neighbours_Å": {"Ni–Ni": 2.31, "Ni–Ir": 2.71, "W–Ni": 2.71}, "neighbours": {"W": "12 Ni at 2.71 Å and 4 Ir at 2.83 Å", "Ni": "6 Ni (3 at 2.31 and 3 at 2.32 Å), 3 Ir at 2.71 Å and 3 W at 2.71 Å [icosahedron]", "Ir": "12 Ni at 2.71 Å and 4 W at 2.83 Å"}, "lowest_mixture_of_other_formulas": [{"formula": "WNi2Ir", "space_group": "Pmn2_1", "share_of_atoms": 0.667, "formation_energy_eV_per_atom": -0.214, "structure_is_from": "our own calculations"}, {"formula": "Ni", "share_of_atoms": 0.333}], "energy_above_that_mixture_meV_per_atom": 62}, "notes_on_the_results": {"notes": ["DFT often gives a metal weak moments that the real one lacks, so this one's may not be real."]}, "run_times": {"relaxation_and_ground_state": ["The learned potential PET-OMat, first guess at the structure, which DFT may not use (6 atoms): 10 s on 4 vCPUs (AMD EPYC).", "r²SCAN single point, 9 runs (6 atoms): from 5 s (5×5×5 k-mesh, spin-polarised) to 34 s (9×9×9 k-mesh, spin-polarised, light settings) on 4 vCPUs, summing to 2.4 min.", "r²SCAN single point, 2 runs (12 atoms, spin-polarised): 15 s (432 k-points, light settings) and 20 s (864 k-points) on 16 vCPUs (AMD EPYC).", "r²SCAN relaxation (6 atoms, 8×8×8 k-mesh, spin-polarised, 5 steps): 18 s on 4 vCPUs (AMD EPYC).", "r²SCAN relaxation (12 atoms, 864 k-points, spin-polarised, 4 steps): 29 s on 16 vCPUs (AMD EPYC).", "r²SCAN single point, 2 runs (12 atoms, 432 k-points, spin-polarised, light settings): 5.4 to 6.0 min each on 4 vCPUs (AMD EPYC).", "r²SCAN single point, 3 runs (12 atoms, 432 k-points, spin-polarised, light settings): 4.3 to 7.2 min each on 16 vCPUs (AMD EPYC), summing to 16 min.", "r²SCAN single point with band energies (6 atoms, 12×12×12 k-mesh, bands at 108 k-points, spin-polarised): 28 s on 4 vCPUs (AMD EPYC).", "r²SCAN single point with density of states (6 atoms, 7×7×7 k-mesh, 14×14×14 k-mesh for the density of states, spin-polarised): 18 s on 4 vCPUs (AMD EPYC).", "r²SCAN+SOC single point with density of states (6 atoms, 7×7×7 k-mesh, 14×14×14 k-mesh for the density of states): 31 s on 16 vCPUs (AMD EPYC).", "Together these used 5.8 vCPU-hours."]}}